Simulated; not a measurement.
{"film": "W", "face": "W(110)", "precursor": "WCl6", "co_reactants": ["AlH3(N(CH3)3)"], "about": "A calculated cycle of thermal atomic layer deposition (ALD), in growth on one face of the film itself, so it says nothing of nucleation on another material. Its values are calculated, and use a measurement only where they say so. The precursor and the process may never have been tried, and volatility wasn't calculated. * marks an adsorbed species, (g) a gas and (s) a solid. Formulas show which atoms are joined, and no multiple bonds.", "caveat": "In rev-vdW-DF2's tests of this slab with Cl, CO and an adatom, a finer k-mesh than the energies' moved an energy of adsorption by up to 0.04 eV (2.1%), a wider cell (where the site was the same) by 0.010 eV (0.5%), and more held layers by 0.02 eV (0.8%), where the percentages are of those energies' mean size.", "series": ["Thermal ALD on W(110) with AlH3(N(CH3)3), in which the metal's precursor changes", "Thermal ALD on W(110) from WCl6, in which the co-reactant changes", "Thermal ALD from WCl6 and AlH3(N(CH3)3), in which the film or its face changes"], "conditions": "WCl6 at 10 Pa for 2 s, then AlH3(N(CH3)3) at 100 Pa for 10 s, each followed by 5 s in vacuum.", "method": {"slab": "The slab was cut from the crystal at rev-vdW-DF2's lattice (a = 3.172 Å), and is 6.7 Å thick, with its lowest 50% of atoms held.", "dft": "Plane-wave PAW DFT in our DFT code. Each adsorbed fragment and each step was calculated alone on a slab about 11 to 14 Å wide. Learned potentials proposed poses and paths, and rev-vdW-DF2 gave the structures and the adsorbates' harmonic vibrations. r²SCAN+rVV10, optB88-vdW and RPBE are single points on those. optB88-vdW is close kin to rev-vdW-DF2, so their agreement shows little. RPBE has no dispersion, and can leave a molecule unbound on those structures, which acts as a false barrier to its landing, so its kinetics means little for bulky precursors.", "network": "The steps were listed by rule: the loss of each ligand, the scissions of small fragments, chosen transfers of H and of ligands, and the ways to volatile products. A step outside that list may be faster. A metal complex or silane that any of our cycles doses is taken only in the pose in which it lands, even where a step makes it on the face. Some have a form that is lower by 0.2 to about 2 eV, so such a step can be far too slow. A larger ligand breaks down only by the one or two routes that a rough search with the learned potential PET-MAD found easiest, and takes H in one order. That choice matters: for one Ru precursor, adding other cycles' carbon fragments cut the growth 7 to 600 times, and the precursor's own deposition thousands of times. The co-reactant by itself runs on all this cycle's steps, which depend on the precursor's ligands, so its own deposit, and whether growth counts as self-limited, can differ greatly between cycles on one face.", "rates": "Harmonic transition-state theory, on the adsorbates' own modes less a saddle's lowest, with those under 50 cm⁻¹ raised to that, and ideal gases with their full entropy. There's no tunnelling, and equivalent paths count once. Diffusion and a molecule's landing in its adsorbed state are assumed to have no barrier. An atom joins or leaves a solid, with no barrier, as a bare adatom. On a flat face a lone one usually lies well above the solid, so the last ligand may leave more easily at a real step or island. A metal atom can also do so with one of the face's O, as at a kink, and in a further run with one halogen. Either can give etching, which may or may not be real. Where DFT's layers of a compound film's own elements, or of Al or Zn, gather into islands, atoms also pass straight between those and the solids, which can speed etching as well as growth, though a step's values are a lone adatom's. Other atoms first have to leave theirs.", "simulation": "Our own mean-field rate equations, with 15 sites a nm² and nothing fitted to measurements, ran from the clean face for up to 100 cycles. Residues can go on building up for thousands, so even a growth that isn't marked as still changing may later fall, or stop. By-products never return, one with a metal, Si or B but no C or H leaves no faster than its vapour pressure in that functional allows (where it isn't also a reactant, and the calculated solids and 100 Pa of O2 can make it up; RPBE's is often many powers of ten above the others', and can give false etching), and the face keeps its structure. In a cycle, residues stay on top and block the face, and a solid that their chemical potentials favour is only noted. The precursor was also run by itself, on the steps that all its cycles on this face share, and once more with its metal's carbides, nitrides, oxides and phosphides free to grow and one atomic layer of the film within reach. Any carbon of its own can also become graphite, with no barrier, in a third such run, and in no other. In those three its own O, and its N except on a nitride, are crowded as its other fragments are. No other solid has a surface of its own, so the model can miss the growth of an oxide that ends a real window. The cycles ended sooner only where they repeated exactly, or were very slow to integrate. Any others are marked as still changing if their deposit varied by over 5% plus 0.005 atoms a nm² in the last 30, unless they swing. A swing's mean can depend on the time steps. Bare foreign adatoms that are under 1e-20 a site name no solid, unless the face also holds islands of them, or bare carbon chains.", "crowding": "A fragment's binding weakens as in DFT's layers of it, or of one with the same two or more atoms other than H, and steeply beyond the densest, which a small cell can make too sharp for a large ligand. Any other, and NH3, is raised by the layer's spreading pressure times its van der Waals footprint, and if it's volatile by at most its binding. Any attraction in DFT's layers is left out, unless single atoms gather into islands. A gas with a calculated vapour pressure counts as volatile above 1e-4 Pa, a sharp switch that can itself start or stop the growth. Only this cycle's own layers lend their curves, so another cycle on this face may crowd the same fragment differently. A molecule that may lie on top of the layer takes almost no room, so one that evaporates slowly can pile up past a layer. A metal complex's saddle is raised as its reactants are, and any other by the mean of its two sides. There are no hydrogen bonds between unlike species, so NH3 and H2O are hindered too much. In 5678 of our rev-vdW-DF2 calculations of a fragment or a saddle in a layer of another, made after this rule was chosen, the mean rise was 0.52 eV, and 0.80 eV by this rule, whose mean error was 0.50 eV (77% of the rises' mean size). 40% of those layers were of O, CO, Cl or F, and 75% on pure metals. A full layer can jam, since a step's products need their whole size in it, which can give a false lack of growth. Growth can be very sensitive to those sizes: making one residue 7% smaller cut one cycle's a hundredfold, and giving fragments that differ only in H their own sizes, in place of one, moved some onsets by over 200 K, in several functionals alike. The model also assumes that H crowds only H, that bare metal atoms crowd only each other, that a co-reactant's own O, N, halogen, Si, B, Al or Zn species crowd only each other (but for O beside a halide or oxide precursor), and that all the rest crowd each other. In DFT's layers those groups do crowd each other. The assumption stands in for a real layer's defects and for reactions on top of it, so the groups' amounts can add up to more than a real face holds. One further run has a single group. Where a layer was calculated in two cells, and its lone fragment binds more strongly in the wider one than in the narrower, that gain is left out, as is any smaller repulsion. Once off its Al, the alane's amine is crowded with the precursor's residues, on its own layer's curve, but is raised by at most its binding."}, "checks_against_measurements": ["This model missed our pass mark against published processes (70% of each outcome right, and temperatures within 50 K, better than guessing their median and 75% in order). So did an earlier version, whose cases guided its changes. It ran at its own doses, on flat faces, and is fitted to no case, but wasn't built blind to any. Growth counted, self-limited or not, at any temperature that the paper tried, unless one foreign solid stayed favoured. The figures are rev-vdW-DF2's. Its new cases are too few for a pass. Of 6 processes that grew the metal, it grew it in 3, but all of those are just old cases with one more dose. In 6 that grew an oxide or a nitride, it grew no metal, but nothing else either. For 7 precursors, its temperatures of decomposition were a mean 219 K from the published ones (42% of the absolute temperature; +162 K with its sign), or 120 K (23%; +40 K) if their carbon can become graphite, against 85 K for guessing their median. Many of the published ones are only upper bounds, and one is disputed. On the old cases, which are no test of the changes, it grew the metal in 19 of the 24 that did (RPBE in 4, and rev-vdW-DF2 in 2 if every adsorbate crowds every other), and wrongly in 3 of the 11 that didn't. It was off by 78 K (16%; +58 K) in 18 lowest reported temperatures of growth, against 47 K for guessing, and by 267 K (50%; +255 K) in 8 of decomposition, or 126 K (24%; +37 K) with graphite, against 86 K. Temperatures outside 50 to 650 °C count as those ends, and without graphite 9 of the 15 precursors didn't decompose below 650 °C. Most of the processes that grew the metal burn the ligands of Ru, Rh or Ir, and none confirms the model's growth from a chloride, or of a silicide or an aluminide.", "The model also missed our pass mark on published processes for Co, Cu, Ni, Pt, W and four nitrides, with no silicide or aluminide among them. They were listed beforehand, but the model was then changed after runs on closely related cycles, and a few weren't calculated. In rev-vdW-DF2 it grew the metal in 13 of 15 that did (7 if every adsorbate crowds every other, and 4 in RPBE), though two of those were only a Cu precursor's own decomposition. The count stayed at 13 until more of nitrogen's steps were added, which made it 14, but that came after these results had been seen, so the gain is no test. It grew the metal in just 2 of 12 more that had been set aside as poorer tests. It grew a conducting nitride in 2 of 10 that did, and only from 450 °C. Of 28 that gave an oxide, another nitride or nothing, it wrongly grew the conductor in 11 (4 with that crowding), and nothing in 14. With O₂ or O₃ as the only co-reactant, all 12 processes of Co, Cu, Ni and W really gave oxides, but it gave the metal in 7. It was off by a mean 122 K (23% of the absolute temperature; +89 K with its sign) in 11 lowest reported temperatures of growth, most of all on the nitrides, against 79 K for guessing their median. In 11 temperatures of decomposition, many only bounds and none on Cu or Ni, it was off by 264 K (51%; +264 K), or 135 K (26%; +84 K) with graphite, against 66 K. Those figures count as 650 °C the 2 that didn't grow below that, and the 7 that didn't decompose (1 with graphite).", "Against the tabulated enthalpies of 26 whole reactions of 12 precursors (halides, carbonyls and RuO₄), for each molecule of precursor, the mean absolute error was 1.57 eV (47% of the mean size) in rev-vdW-DF2, 1.59 (47%) in r²SCAN+rVV10, 1.94 (57%) in optB88-vdW and 1.76 (52%) in RPBE. Every one was too far uphill in every method, so the methods' spread doesn't show this error. VASP repeated three of them in all but RPBE, and was a further 0.05 to 0.36 eV uphill (2% to 13% of the error). In rev-vdW-DF2, 93 differences between them of over 0.3 eV (5.1 on average) were 15% off, and 95% had the right sign. So rev-vdW-DF2 missed our pass mark (0.5 eV and 15%). For 3 that burn two precursors' ligands, the mean absolute error was 5.53 eV (8.9% of the mean size) in rev-vdW-DF2, 4.46 (7.1%) in r²SCAN+rVV10, 5.67 (9.1%) in optB88-vdW and 4.88 (7.8%) in RPBE. So rev-vdW-DF2 missed our pass mark (the same).", "Against 15 barriers of small molecules on Ru, Rh, Ir and NiAl, derived from measurements (three are those of functionals that match molecular beams, one of them RPBE), the mean absolute error was 0.41 eV (46% of the mean size) in rev-vdW-DF2, 0.50 (55%) in r²SCAN+rVV10, 0.35 (39%) in optB88-vdW and 0.16 (18%) in RPBE. On average rev-vdW-DF2 put the 7 from the gas 0.56 eV (77%) too low, the 5 splittings on the surface 0.29 eV (31%) too low and the 3 recombinations 0.28 eV (22%) too high. In rev-vdW-DF2, 29 differences between them of over 0.2 eV (0.87 on average) were 58% off, and 86% had the right sign. So rev-vdW-DF2 missed our pass mark (0.2 eV and 25%, with differences under 50% off and 85% right in sign). RPBE met it. Trends between faces are barely tested. No measured case had a halogen, a precursor or a large ligand, or was on Mo or a silicide.", "Against 9 binding energies of H, O and small molecules on Ru, Rh and Ir, derived from measurements, the mean absolute error was 0.33 eV (29% of the mean size) in rev-vdW-DF2, 0.49 (43%) in r²SCAN+rVV10, 0.33 (29%) in optB88-vdW and 0.29 (25%) in RPBE. In rev-vdW-DF2, all of them were too strong. RPBE's error is mostly that of NH₃ and two alkanes, which it binds too weakly or not at all. In rev-vdW-DF2, 7 differences between them of over 0.2 eV (0.61 on average) were 25% off, and 100% had the right sign. So rev-vdW-DF2 missed our pass mark (0.2 eV and 25%, with differences under 50% off and 85% right in sign). Trends between faces are barely tested. No measured case had a halogen, a precursor or a large ligand, or was on Mo or a compound."], "this_network": {"fragments": 73, "steps": {"with a saddle": 101, "with no saddle on their lowest proposed path": 1, "with an estimated top": 10, "dropped, since a fragment of theirs falls apart by itself": 1}, "layers": 15}, "how_steps_are_given": "Each functional's list is the reaction energy and the barrier (electronic, in eV), and log10 of the rate constant per second at 200, 300 and 400 °C. All are for the bare face, and count from reactants that lie apart, so crowding changes them. A rate is the constant times each reactant's coverage, and a landing's is for one site at its dose's pressure. The bonds and the prefactor are rev-vdW-DF2's, and the prefactor goes with the electronic barrier at 300 °C. The lists of fastest steps rank only scissions, chosen transfers and desorption, and not additions or most other reverse steps, which may be faster.", "cycle": {"simulation": "rev-vdW-DF2's at 225 °C", "outcome": "the cycles deposit an excess of the co-reactant's metal, off the film's composition, with solid WC favoured; the co-reactant by itself, from the clean face, goes on depositing its own metal", "its last cycle's balance for each W atom, to two figures, without traces but with side reactions, which an endless supply of gas can make huge": "29000 AlH3(N(CH3)3)(g) + 29 WCl6(g) → 29000 Al(s) + W(s) + 28 WCl5(g) + 0.28 WCl4(g) + 2.6 AlHCl2(g) + 29 AlCl(g) + 29000 N(CH3)3(g) + 43000 H2(g)", "doubt": "For its gases to leave at 225 °C, the model's crowding has to weaken their binding: AlCl's by at least 1.1 eV, WCl5's by at least 3.7 eV, AlHCl2's by at least 1.1 eV and WCl4's by at least 3.4 eV. On a real face they may stay, or react in another way.", "route": "One closed route along that cycle's net flows, for one unit of W. Others run beside it, so its net reaction needn't be the balance.", "net": {"reaction": "6 AlH3(N(CH3)3)(g) + WCl6(g) → W(s) + 6 AlCl(g) + 6 N(CH3)3(g) + 9 H2(g)", "electronic energy, and free energy at 200, 300 and 400 °C with each gas at 1 bar, in eV": {"rev-vdW-DF2": [3.72, -5.91, -7.77, -9.64], "r²SCAN+rVV10": [5.95, -3.68, -5.54, -7.41], "optB88-vdW": [4.24, -5.39, -7.25, -9.12], "RPBE": [1.54, -8.08, -9.95, -11.81]}, "agreement": "The functionals agree on the sign at 300 °C, where they differ by up to 4.41 eV, or 58% of its mean size.", "by_other_methods": {"about": "Enthalpy at 298 K, partly from measurement. The gases and the solid's free atoms are in each method, in Gaussians, with rev-vdW-DF2's vibrations. The atoms condense by their elements' measured enthalpies of sublimation (CRC Handbook, 2000), and a compound forms from its elements in rev-vdW-DF2. It has no spin–orbit coupling, whose lowering of a heavy atom would put deposition further downhill. No rate or simulation uses it. Against the tabulated enthalpies of 12 reductions of gaseous halides and oxides by H₂, the mean absolute error was 0.46 eV (20% of the mean size) in ωB97M-V, 0.55 (23%) in ωB97M(2) and 0.35 (15%) in CCSD(T). So ωB97M-V missed our pass mark (0.5 eV and 15%). On the 26 reactions by which the slabs' methods were checked, the mean absolute error was 0.72 eV (21% of the mean size) in ωB97M-V, 0.85 (25%) in ωB97M(2) and 0.32 (9.4%) in CCSD(T). On the 3 that burn ligands, the mean absolute error was 1.68 eV (2.7% of the mean size) in ωB97M-V, 1.68 (2.7%) in ωB97M(2) and 0.32 (2.1%) in CCSD(T) (on the 1 that gave a value). No scored case had Rh or Ir.", "enthalpy_at_25_°C_eV": {"CCSD(T)": 3.16, "ωB97M-V": 2.37, "ωB97M(2)": 3.48}}}, "doses": [{"dose": "WCl6", "sum": "6 Al(s) + WCl6(g) → W(s) + 6 AlCl(g)", "steps": [{"step": "WCl6(g) → WCl6*", "rev-vdW-DF2": [-3.15, 0.0, 3.6, 3.6, 3.5], "r²SCAN+rVV10": [-3.8, 0.0, 3.6, 3.6, 3.5], "optB88-vdW": [-3.18, 0.0, 3.6, 3.6, 3.5], "RPBE": [-1.64, 0.0, 3.6, 3.6, 3.5]}, {"step": "WCl6* → WCl4* + 2 Cl*, with no saddle by assumption", "note": "Many starts of WCl6* fell apart as they relaxed on the learned potential PET-MAD, so the simulation lets it split and rejoin with no saddle, beside any path that has one. DFT didn't test that.", "reaction_energy_eV": {"rev-vdW-DF2": -4.83, "r²SCAN+rVV10": -5.08, "optB88-vdW": -4.57, "RPBE": -3.95}}, {"step": "WCl4* → WCl3* + Cl*", "note": "In DFT further bonds parted beyond its top.", "rev-vdW-DF2": [-0.52, 0.02, 12.6, 12.6, 12.6], "r²SCAN+rVV10": [-0.58, 0.0, 12.8, 12.8, 12.8], "optB88-vdW": [-0.53, 0.03, 12.5, 12.5, 12.6], "RPBE": [-0.84, 0.07, 12.1, 12.2, 12.3], "bonds_at_the_saddle": "W–Cl 2.79 Å", "log10_prefactor": 12.8}, {"step": "WCl3* → WCl2* + Cl*", "rev-vdW-DF2": [-0.89, 0.41, 8.5, 9.3, 9.8], "r²SCAN+rVV10": [-1.0, 0.43, 8.3, 9.1, 9.6], "optB88-vdW": [-0.84, 0.41, 8.5, 9.3, 9.8], "RPBE": [-0.68, 0.56, 6.9, 7.9, 8.6], "bonds_at_the_saddle": "W–Cl 2.46 Å", "log10_prefactor": 12.8}, {"step": "WCl2* → WCl* + Cl*", "rev-vdW-DF2": [0.08, 0.74, 5.3, 6.7, 7.7], "r²SCAN+rVV10": [-0.05, 0.8, 4.7, 6.2, 7.3], "optB88-vdW": [0.09, 0.75, 5.3, 6.7, 7.7], "RPBE": [-0.1, 0.79, 4.8, 6.3, 7.3], "bonds_at_the_saddle": "W–Cl 3.09 Å", "log10_prefactor": 13.2}, {"step": "WCl* → W* + Cl*", "rev-vdW-DF2": [-0.03, 0.47, 7.5, 8.4, 9.0], "r²SCAN+rVV10": [-0.03, 0.55, 6.6, 7.6, 8.3], "optB88-vdW": [0.03, 0.49, 7.3, 8.2, 8.8], "RPBE": [0.32, 0.77, 4.3, 5.7, 6.7], "bonds_at_the_saddle": "W–Cl 2.92 Å", "log10_prefactor": 12.5}, {"step": "Al(s) → Al*", "times": "6", "reaction_energy_eV": {"rev-vdW-DF2": -0.61, "r²SCAN+rVV10": -0.64, "optB88-vdW": -0.65, "RPBE": -0.45}}, {"step": "Al* + Cl* → AlCl*", "times": "6", "note": "Its top is the highest of several saddles.", "rev-vdW-DF2": [0.16, 0.56, 7.0, 8.1, 8.8], "r²SCAN+rVV10": [0.2, 0.69, 5.6, 6.9, 7.8], "optB88-vdW": [0.08, 0.55, 7.2, 8.2, 8.9], "RPBE": [-0.25, 0.58, 6.9, 8.0, 8.7], "bonds_at_the_saddle": "Al–Cl 2.56 Å", "log10_prefactor": 13.0}, {"step": "AlCl* → AlCl(g)", "times": "6", "rev-vdW-DF2": [2.82, 2.82, -13.6, -8.6, -5.0], "r²SCAN+rVV10": [3.39, 3.39, -19.6, -13.5, -9.3], "optB88-vdW": [2.75, 2.75, -12.9, -8.0, -4.5], "RPBE": [2.52, 2.52, -10.4, -5.9, -2.8], "log10_prefactor": 16.2}, {"step": "W* → W(s)", "reaction_energy_eV": {"rev-vdW-DF2": -1.3, "r²SCAN+rVV10": -1.36, "optB88-vdW": -1.22, "RPBE": -1.2}}]}, {"dose": "AlH3(N(CH3)3)", "sum": "6 AlH3(N(CH3)3)(g) → 6 Al(s) + 6 N(CH3)3(g) + 9 H2(g)", "steps": [{"step": "AlH3(N(CH3)3)(g) → AlH3(N(CH3)3)*", "times": "6", "rev-vdW-DF2": [-3.84, 0.0, 4.9, 4.9, 4.9], "r²SCAN+rVV10": [-4.42, 0.0, 4.9, 4.9, 4.9], "optB88-vdW": [-3.68, 0.0, 4.9, 4.9, 4.9], "RPBE": [-2.93, 0.0, 4.9, 4.9, 4.9]}, {"step": "AlH3(N(CH3)3)* → AlH2(N(CH3)3)* + H*, with no saddle by assumption", "times": "6", "note": "Many starts of AlH3(N(CH3)3)* fell apart as they relaxed on the learned potential PET-MAD, so the simulation lets it split and rejoin with no saddle, beside any path that has one. DFT didn't test that.", "reaction_energy_eV": {"rev-vdW-DF2": -0.12, "r²SCAN+rVV10": -0.17, "optB88-vdW": -0.09, "RPBE": -0.15}}, {"step": "AlH2(N(CH3)3)* → AlH(N(CH3)3)* + H*", "times": "6", "rev-vdW-DF2": [-0.17, 0.11, 12.5, 12.7, 12.8], "r²SCAN+rVV10": [-0.25, 0.09, 12.8, 12.9, 13.0], "optB88-vdW": [-0.13, 0.15, 12.2, 12.4, 12.6], "RPBE": [-0.22, 0.11, 12.6, 12.7, 12.9], "bonds_at_the_saddle": "Al–H 1.97 Å", "log10_prefactor": 13.7}, {"step": "AlH(N(CH3)3)* → Al(N(CH3)3)* + H*", "times": "6", "rev-vdW-DF2": [-0.19, 0.1, 12.6, 12.7, 12.8], "r²SCAN+rVV10": [-0.26, 0.09, 12.7, 12.8, 12.9], "optB88-vdW": [-0.15, 0.12, 12.4, 12.5, 12.7], "RPBE": [-0.22, 0.12, 12.4, 12.6, 12.7], "bonds_at_the_saddle": "Al–H 2.13 Å", "log10_prefactor": 13.6}, {"step": "Al(N(CH3)3)* → Al* + N(CH3)3*", "times": "6", "rev-vdW-DF2": [0.31, 1.0, 3.0, 4.8, 6.0], "r²SCAN+rVV10": [0.4, 1.18, 1.1, 3.2, 4.7], "optB88-vdW": [0.3, 0.98, 3.3, 5.0, 6.2], "RPBE": [0.8, 1.14, 1.5, 3.6, 5.0], "bonds_at_the_saddle": "Al–N 3.17 Å", "log10_prefactor": 13.6}, {"step": "N(CH3)3* → N(CH3)3(g)", "times": "6", "rev-vdW-DF2": [1.23, 1.23, 4.6, 6.7, 8.1], "r²SCAN+rVV10": [1.43, 1.43, 2.5, 5.0, 6.7], "optB88-vdW": [1.28, 1.28, 4.1, 6.3, 7.8], "RPBE": [0.17, 0.17, 13.0, 13.1, 13.1], "log10_prefactor": 17.5}, {"step": "2 H* → H2*", "times": "9", "rev-vdW-DF2": [1.03, 1.07, 2.5, 4.6, 6.0], "r²SCAN+rVV10": [1.21, 1.23, 0.6, 3.0, 4.8], "optB88-vdW": [1.0, 1.05, 2.8, 4.7, 6.1], "RPBE": [1.01, 1.06, 2.7, 4.7, 6.1], "bonds_at_the_saddle": "H–H 1.05 Å", "log10_prefactor": 14.0}, {"step": "H2* → H2(g)", "times": "9", "rev-vdW-DF2": [0.43, 0.43, 10.3, 11.0, 11.5], "r²SCAN+rVV10": [0.58, 0.58, 8.8, 9.7, 10.4], "optB88-vdW": [0.37, 0.37, 11.0, 11.5, 11.9], "RPBE": [0.25, 0.25, 12.2, 12.6, 12.8], "log10_prefactor": 14.8}, {"step": "Al* → Al(s)", "times": "6", "reaction_energy_eV": {"rev-vdW-DF2": 0.61, "r²SCAN+rVV10": 0.64, "optB88-vdW": 0.65, "RPBE": 0.45}}]}]}, "competing_reactions": {"fastest_steps_of_each_reactant_and_ligand": {"WCl6*": [{"step": "WCl6* → WCl4* + 2 Cl*, with no saddle by assumption", "values": "as above"}, {"step": "WCl6* + Al* → WCl5* + AlCl*", "note": "In DFT further bonds parted beyond its top.", "rev-vdW-DF2": [-3.81, 0.0, 12.6, 12.6, 12.5], "r²SCAN+rVV10": [-3.92, 0.02, 12.0, 12.1, 12.1], "optB88-vdW": [-3.65, 0.0, 13.0, 13.0, 12.9], "RPBE": [-3.47, 0.01, 12.2, 12.2, 12.2], "bonds_at_the_saddle": "W–Cl 2.28 Å, Cl–Al 6.18 Å", "log10_prefactor": 12.6}, {"step": "WCl6* → WCl5* + Cl*", "rev-vdW-DF2": [-3.97, 0.14, 11.3, 11.6, 11.7], "r²SCAN+rVV10": [-4.12, 0.13, 11.4, 11.7, 11.8], "optB88-vdW": [-3.73, 0.11, 11.7, 11.9, 12.0], "RPBE": [-3.22, 0.0, 13.0, 13.1, 13.0], "bonds_at_the_saddle": "W–Cl 3.34 Å", "log10_prefactor": 12.8}, {"step": "WCl6* → WCl6(g)", "rev-vdW-DF2": [3.15, 3.15, -17.0, -11.4, -7.4], "r²SCAN+rVV10": [3.8, 3.8, -24.0, -17.1, -12.3], "optB88-vdW": [3.18, 3.18, -17.4, -11.7, -7.7], "RPBE": [1.64, 1.64, -1.0, 1.9, 3.8], "log10_prefactor": 16.3}], "AlH3(N(CH3)3)*": [{"step": "AlH3(N(CH3)3)* → AlH2(N(CH3)3)* + H*", "rev-vdW-DF2": [-0.12, 0.09, 12.4, 12.6, 12.7], "r²SCAN+rVV10": [-0.17, 0.09, 12.5, 12.6, 12.7], "optB88-vdW": [-0.09, 0.11, 12.2, 12.4, 12.5], "RPBE": [-0.15, 0.1, 12.3, 12.5, 12.6], "bonds_at_the_saddle": "Al–H 2.06 Å", "log10_prefactor": 13.4}, {"step": "AlH3(N(CH3)3)* → AlH3* + N(CH3)3*", "rev-vdW-DF2": [0.52, 1.43, -1.2, 1.3, 3.1], "r²SCAN+rVV10": [0.62, 1.56, -2.6, 0.2, 2.1], "optB88-vdW": [0.48, 1.43, -1.2, 1.3, 3.1], "RPBE": [0.79, 1.56, -2.5, 0.2, 2.1], "bonds_at_the_saddle": "Al–N 3.14 Å", "log10_prefactor": 13.9}, {"step": "AlH3(N(CH3)3)* → AlH3(N(CH3)3)(g)", "rev-vdW-DF2": [3.84, 3.84, -22.2, -15.3, -10.5], "r²SCAN+rVV10": [4.42, 4.42, -28.4, -20.4, -14.8], "optB88-vdW": [3.68, 3.68, -20.6, -14.0, -9.3], "RPBE": [2.93, 2.93, -12.6, -7.3, -3.7], "log10_prefactor": 18.4}], "N(CH3)3*": [{"step": "N(CH3)3* → CH3N(CH2)CH3* + H*", "rev-vdW-DF2": [-0.84, 0.56, 8.0, 8.8, 9.4], "r²SCAN+rVV10": [-1.06, 0.55, 8.1, 8.9, 9.4], "optB88-vdW": [-0.69, 0.66, 7.0, 8.0, 8.6], "RPBE": [-0.64, 0.7, 6.5, 7.6, 8.3], "bonds_at_the_saddle": "C–H 1.47 Å", "log10_prefactor": 13.7}, {"step": "N(CH3)3* → N(CH3)3(g)", "values": "as above"}]}, "the_precursor_alone": {"about": "One dose and purge of the precursor on the clean face at 400 °C, in rev-vdW-DF2's simulation.", "gases_given_off_less_taken_up_per_nm2": {"WCl6(g)": -16, "WCl5(g)": 14, "Cl2(g)": 6.8, "WCl4(g)": 0.17}, "left_on_each_nm2": {"Cl*": 10}, "doubt": "For its gases to leave at 400 °C, the model's crowding has to weaken their binding: WCl5's by at least 3.1 eV and Cl2's by at least 3.4 eV. On a real face they may stay, or react in another way.", "one_of_its_routes": "WCl6(g) → WCl5(g) + 1/2 Cl2(g)", "steps": [{"step": "WCl6(g) → WCl6*", "values": "as above"}, {"step": "WCl6* → WCl5* + Cl*", "values": "as above"}, {"step": "WCl5* → WCl5(g)", "rev-vdW-DF2": [5.7, 5.7, -41.7, -31.3, -24.0], "r²SCAN+rVV10": [6.14, 6.14, -46.4, -35.2, -27.3], "optB88-vdW": [5.54, 5.54, -40.0, -29.9, -22.8], "RPBE": [3.6, 3.6, -19.3, -12.8, -8.3], "log10_prefactor": 18.8}, {"step": "2 Cl* → Cl2(g)", "times": "1/2", "note": "No minimum was found for Cl2*, whose pieces stand for it.", "rev-vdW-DF2": [5.7, 5.7, -43.9, -33.5, -26.2], "r²SCAN+rVV10": [6.27, 6.27, -50.1, -38.6, -30.5], "optB88-vdW": [5.64, 5.64, -43.4, -33.0, -25.8], "RPBE": [4.76, 4.76, -34.0, -25.3, -19.2], "log10_prefactor": 16.6}]}, "by_thermodynamics": {"about": "Each reactant's most favourable overall reaction by itself or with the film, whatever its rate, among the calculated solids and this network's gases, by rev-vdW-DF2's free energy at 300 °C.", "WCl6": {"reaction": "W(s) + WCl6(g) → 2 WCl3(s)", "electronic energy, and free energy at 200, 300 and 400 °C with each gas at 1 bar, in eV": {"rev-vdW-DF2": [-1.17, -0.21, -0.03, 0.16], "r²SCAN+rVV10": [-1.44, -0.48, -0.29, -0.11], "optB88-vdW": [-1.47, -0.51, -0.32, -0.14], "RPBE": [0.65, 1.61, 1.8, 1.98]}, "agreement": "The functionals disagree on the sign at 300 °C, where they differ by up to 2.12 eV, or 348% of its mean size."}, "AlH3(N(CH3)3)": {"reaction": "3 W(s) + AlH3(N(CH3)3)(g) → AlN(s) + 3 WC(s) + 6 H2(g)", "electronic energy, and free energy at 200, 300 and 400 °C with each gas at 1 bar, in eV": {"rev-vdW-DF2": [-3.21, -6.76, -7.28, -7.81], "r²SCAN+rVV10": [-3.03, -6.58, -7.1, -7.63], "optB88-vdW": [-3.17, -6.72, -7.24, -7.77], "RPBE": [-1.87, -5.41, -5.94, -6.47]}, "agreement": "The functionals agree on the sign at 300 °C, where they differ by up to 1.34 eV, or 19% of its mean size."}}, "decomposition_in_the_gas": {"method": "Single points in Gaussian bases in our DFT code, on PBE0-D3(BJ) structures, for the single steps that a search with the learned potential OrbMol-v2 found likeliest. Saddles have transition-state theory's rates, and bonds that break without one a ceiling, from rejoining at every collision. The rates are for 10 Pa of the vapour in 100 Pa of N2, and are forward ones alone, so less is lost where the products rejoin. Surfaces, chains and routes of several steps aren't counted, and can be far faster. Against 5 measured rates of silanes' and aluminium alkyls' eliminations at high pressure, the rates were off by a mean factor of 18.1 in ωB97M-V, 19.8 in PBE0-D3(BJ) and 86.0 in r²SCAN-D4. As free-energy barriers, in ωB97M-V, 8 differences between them of over 0.2 eV (0.68 on average) were 29% off, and 100% had the right sign. So ωB97M-V missed our pass mark (tenfold, with differences under 50% off and 85% right in sign). No transition metal's rate was checked, nor the slowing at low pressure. These rates aren't in the simulation.", "WCl6": {"fastest_at_400_°C": "WCl6 → WCl5 + Cl", "log10 of a ceiling on the calculated channels' forward rate per second at 200, 300 and 400 °C": {"ωB97M-V": [-2.4, 0.5, 2.3], "PBE0-D3(BJ)": [-5.5, -1.7, 0.7], "r²SCAN-D4": [-8.5, -4.0, -1.0], "ωB97M(2)": [-4.7, -1.1, 1.1], "CCSD(T)": [-3.7, -0.4, 1.6]}}, "AlH3(N(CH3)3)": {"fastest_at_400_°C": "AlH3(N(CH3)3) → AlH3 + N(CH3)3", "log10 of a ceiling on the calculated channels' forward rate per second at 200, 300 and 400 °C": {"ωB97M-V": [2.3, 4.2, 5.3], "PBE0-D3(BJ)": [2.3, 4.2, 5.3], "r²SCAN-D4": [2.0, 4.1, 5.2], "ωB97M(2)": [2.2, 4.2, 5.3], "CCSD(T)": [2.1, 4.1, 5.3]}}}}, "simulated_growth": {"about": "Simulated every 25 °C. Growth is the metal's atoms a nm² in the last cycle, and counts from 0.15. It's unlimited, as in chemical vapour deposition, if it's over 30 or if a dose of the precursor by itself still deposits over a quarter as much after 200 to 1,900 s of it, on the shared steps, which lack any traps or routes that this cycle's add. That deposit may then still be changing, by tenfold or more. What one reactant deposits otherwise is named at about that share, and etching is a net loss of the metal. Such rates assume an endless supply of gas. Self-limited growth needn't be saturated, since the cycle may clear the residues that stop a reactant by itself. A window is where growth is self-limited, the metal's share of the deposit is within 9 at.% of the film's, the precursor doesn't go on depositing with its residues, and no foreign solid is named. One is named only if it's favoured at the end of every dose (in unlimited growth, of the precursor's), among the elements and the incomplete set of compounds, nearly all binary, that were calculated. The face also has to hold over one atom a nm² of each of its foreign elements, even if only in whole ligands, so a solid may be favoured within a window too. Of several, the one that gains most for each of its atoms is named, though another may be more stable. Where the cycles swing, and no solid passes that test in all of them, one that passes it in over half of them is named. All four functionals put every checked deposition from a halide, a carbonyl or RuO4 too far uphill, by about half of its enthalpy's mean size, so a lack of growth, or etching, may be false even where they agree.", "doubt": "No calculated solid limits how fast AlHCl2 can leave, so that volatility is assumed. AlCl or AlCl3 or WCl5 leaves as fast as its vapour pressure in the model allows at 175 to 250 °C in rev-vdW-DF2; 275 to 400 °C in r²SCAN+rVV10; 50 to 75 and 150 to 225 °C in optB88-vdW. That rate is an upper bound, and the pressure can be several powers of ten off, so any etching, onset or end of growth there is unsure. At 175 °C in rev-vdW-DF2; 300 °C in r²SCAN+rVV10; 150 to 175 °C in optB88-vdW the cycles don't settle, but swing, and their mean is given. Such swings need the model's uniform layer, and may not be real. Whether rev-vdW-DF2 has a window rests on which adsorbates are assumed to crowd each other.", "rev-vdW-DF2": {"outcomes": {"50 to 75 °C": "no growth of W, with solid WC favoured; the co-reactant by itself, from the clean face, goes on depositing its own metal", "100 to 125 °C": "no growth of W, with solid AlN favoured; the co-reactant by itself, from the clean face, goes on depositing its own metal", "150 °C": "no growth of W, with solid C favoured; the co-reactant by itself, from the clean face, goes on depositing its own metal", "175 °C": "no growth of W, with solid WC favoured; the co-reactant by itself, from the clean face, goes on depositing its own metal", "200 °C": "the cycles deposit an excess of the co-reactant's metal, with solid WC favoured; the co-reactant by itself, from the clean face, goes on depositing its own metal", "225 to 650 °C": "the cycles deposit an excess of the co-reactant's metal, off the film's composition, with solid WC favoured; the co-reactant by itself, from the clean face, goes on depositing its own metal"}, "°C": [100, 150, 200, 250, 300, 350, 400], "W in a cycle": [0, 0, 0.066, 10, 10, 11, 11], "Al in a cycle": [0, 0, 470, 290000, 1900000, 8000000, 11000000], "W from the precursor alone": [0, 0, 0, 0, 0, 0, 0], "atoms from AlH3(N(CH3)3) alone, in one dose after a long exposure of the clean face": [31, 1400, 23000, 180000, 1300000, 8500000, 11000000], "still_changing_in_the_last_cycle": "150 and 225 °C", "where_the_layer_swings_from_cycle_to_cycle_so_that_the_last_ones'_mean_is_given": "175 °C", "at_175_°C_where_the_cycles_give_no_growth": {"left_on_each_nm2": {"Al*": 14, "AlCl*": 11, "Cl*": 6.7, "C2*": 1.1}}}, "r²SCAN+rVV10": {"outcomes": {"50 °C": "no growth of W, with solid AlCl3 favoured", "75 °C": "no growth of W", "100 °C": "no growth of W; the co-reactant by itself, from the clean face, goes on depositing its own metal", "125 to 150 °C": "no growth of W, with solid WC favoured; the co-reactant by itself, from the clean face, goes on depositing its own metal", "175 °C": "no growth of W, with solid AlN favoured; the co-reactant by itself, from the clean face, goes on depositing its own metal", "200 to 250 °C": "no growth of W, with solid C favoured; the co-reactant by itself, from the clean face, goes on depositing its own metal", "275 °C": "no growth of W, with solid WC favoured; the co-reactant by itself, from the clean face, goes on depositing its own metal", "300 °C": "the cycles deposit an excess of the co-reactant's metal, with solid Al4C3 favoured; the co-reactant by itself, from the clean face, goes on depositing its own metal", "325 °C": "the cycles deposit an excess of the co-reactant's metal, off the film's composition, with solid Al4C3 favoured; the co-reactant by itself, from the clean face, goes on depositing its own metal", "350 °C": "the cycles deposit an excess of the co-reactant's metal, with solid WC favoured; the co-reactant by itself, from the clean face, goes on depositing its own metal", "375 to 650 °C": "the cycles deposit an excess of the co-reactant's metal, off the film's composition, with solid WC favoured; the co-reactant by itself, from the clean face, goes on depositing its own metal"}, "°C": [100, 150, 200, 250, 300, 350, 400], "W in a cycle": [0, 0, 0, 0, 0.03, 0.13, 10], "Al in a cycle": [0, 0, 0, -0.0081, 240, 110000, 1600000], "W from the precursor alone": [0, 0, 0, 0, 0, 0, 0], "atoms from AlH3(N(CH3)3) alone, in one dose after a long exposure of the clean face": [0.28, 8.5, 300, 4400, 35000, 260000, 1600000], "still_changing_in_the_last_cycle": "325 to 350 °C", "where_the_layer_swings_from_cycle_to_cycle_so_that_the_last_ones'_mean_is_given": "300 °C", "at_275_°C_where_the_cycles_give_no_growth": {"left_on_each_nm2": {"Al*": 14, "AlCl*": 11, "Cl*": 7.4, "C2*": 1.5}}}, "optB88-vdW": {"outcomes": {"50 °C": "growth, with solid AlCl3 favoured; the co-reactant by itself, from the clean face, goes on depositing its own metal", "75 °C": "growth, with solid WC favoured; the co-reactant by itself, from the clean face, goes on depositing its own metal", "100 to 125 °C": "no growth of W, with solid AlN favoured; the co-reactant by itself, from the clean face, goes on depositing its own metal", "150 °C": "the cycles deposit an excess of the co-reactant's metal, with solid AlN favoured; the co-reactant by itself, from the clean face, goes on depositing its own metal", "175 °C": "no growth of W, with solid AlN favoured; the co-reactant by itself, from the clean face, goes on depositing its own metal", "200 to 225 °C": "the cycles deposit an excess of the co-reactant's metal, off the film's composition, with solid Al4C3 favoured; the co-reactant by itself, from the clean face, goes on depositing its own metal", "250 to 325 °C": "the cycles deposit an excess of the co-reactant's metal, off the film's composition, with solid WC favoured; the co-reactant by itself, from the clean face, goes on depositing its own metal", "350 to 650 °C": "the cycles deposit an excess of the co-reactant's metal, off the film's composition, with solid C favoured; the co-reactant by itself, from the clean face, goes on depositing its own metal"}, "°C": [100, 150, 200, 250, 300, 350, 400], "W in a cycle": [0, 0.016, 0.16, 7.7, 9.4, 12, 12], "Al in a cycle": [0, 8.7, 1500, 450000, 2900000, 11000000, 11000000], "W from the precursor alone": [0, 0, 0, 0, 0, 0, 0], "atoms from AlH3(N(CH3)3) alone, in one dose after a long exposure of the clean face": [63, 2600, 41000, 280000, 1900000, 11000000, 11000000], "where_the_layer_swings_from_cycle_to_cycle_so_that_the_last_ones'_mean_is_given": "150 to 175 °C"}, "RPBE": {"outcomes": {"50 °C": "no growth of W, with solid AlCl3 favoured", "75 °C": "no growth of W, with solid WCl2 favoured", "100 °C": "no growth of W; the co-reactant by itself, from the clean face, goes on depositing its own metal", "125 °C": "growth, with solid WC favoured; the co-reactant by itself, from the clean face, goes on depositing its own metal", "150 °C": "growth, off the film's composition; the co-reactant by itself, from the clean face, goes on depositing its own metal", "175 to 275 °C": "the cycles deposit an excess of the co-reactant's metal, off the film's composition; the co-reactant by itself, from the clean face, goes on depositing its own metal", "300 °C": "the cycles deposit an excess of the co-reactant's metal, off the film's composition, with solid WC favoured; the co-reactant by itself, from the clean face, goes on depositing its own metal", "325 °C": "the cycles deposit an excess of the co-reactant's metal, off the film's composition; the co-reactant by itself, from the clean face, goes on depositing its own metal", "350 to 525 °C": "the cycles deposit an excess of the co-reactant's metal, off the film's composition, with solid WC favoured; the co-reactant by itself, from the clean face, goes on depositing its own metal", "550 to 650 °C": "etching, with solid WC favoured; the co-reactant by itself, from the clean face, goes on depositing its own metal"}, "°C": [100, 150, 200, 250, 300, 350, 400], "W in a cycle": [0, 1.2, 8.5, 11, 12, 12, 12], "Al in a cycle": [0, 13, 1200, 14000, 110000, 700000, 3300000], "W from the precursor alone": [0, 0, 0, 0, 0, -0.012, -0.24], "atoms from AlH3(N(CH3)3) alone, in one dose after a long exposure of the clean face": [1.0, 51, 1200, 14000, 110000, 730000, 3300000], "still_changing_in_the_last_cycle": "525 to 550 °C", "at_100_°C_where_the_cycles_give_no_growth": {"left_on_each_nm2": {"Cl*": 5.3, "H*": 4.7, "Al(N(CH3)3)*": 3.0, "AlCl*": 0.092}, "most_limiting_step": "Al(N(CH3)3)* → Al* + N(CH3)3*, in the dose and purge of AlH3(N(CH3)3). Its barrier on the bare face is 1.14 eV. Made ten times faster both ways, it raises the growth a few cycles later from 4.9e-07 to 2.5, the most of 15 tried that pile up no residue. Over the last 20 of 200 more cycles the mean growth is 2.5 with that haste, and 4.9e-07 without."}}, "rev-vdW-DF2, if every adsorbate crowds every other": {"50 to 150 °C": "no growth of W, with solid WCl4 favoured", "175 to 275 °C": "no growth of W, with solid WCl3 favoured", "300 °C": "no growth of W", "325 to 650 °C": "self-limited growth"}, "rev-vdW-DF2, if a metal atom can join or leave the film with one halogen, as at a kink": {"50 to 75 °C": "no growth of W, with solid WC favoured; the co-reactant by itself, from the clean face, goes on depositing its own metal", "100 to 125 °C": "no growth of W, with solid AlN favoured; the co-reactant by itself, from the clean face, goes on depositing its own metal", "150 °C": "no growth of W, with solid C favoured; the co-reactant by itself, from the clean face, goes on depositing its own metal", "175 °C": "no growth of W, with solid WC favoured; the co-reactant by itself, from the clean face, goes on depositing its own metal", "200 to 650 °C": "the cycles deposit an excess of the co-reactant's metal, off the film's composition, with solid WC favoured; the co-reactant by itself, from the clean face, goes on depositing its own metal"}}, "one_simulated_cycle": {"about": "Cycle 100 of rev-vdW-DF2's simulation at 225 °C, on each nm². Only the largest amounts are given.", "doses": [{"dose": "WCl6", "gases_given_off_less_taken_up": {"WCl6(g)": -8.2, "WCl5(g)": 7.8, "AlCl(g)": 7.5, "AlHCl2(g)": 0.37, "N(CH3)3(g)": 0.11, "WCl4(g)": 0.077}, "left_after_its_purge": {"Al*": 14, "AlCl*": 10, "C2*": 4.1, "Cl*": 0.8, "C*": 0.083}}, {"dose": "AlH3(N(CH3)3)", "gases_given_off_less_taken_up": {"H2(g)": 12000, "AlH3(N(CH3)3)(g)": -8100, "N(CH3)3(g)": 8100, "AlCl(g)": 0.77, "AlHCl2(g)": 0.37}, "left_after_its_purge": {"Al*": 14, "AlCl*": 9.8, "C2*": 4.1, "H*": 0.36, "Al(N(CH3)3)*": 0.12, "C*": 0.083}}], "atoms_still_piling_up_in_each_cycle": {"C": 0.022, "H": 0.013}}, "simulated_window_up_to_400_°C": {"rev-vdW-DF2": "none", "r²SCAN+rVV10": "none", "optB88-vdW": "none", "RPBE": "none", "agreement": "No functional has one.", "rev-vdW-DF2, if every adsorbate crowds every other": "325 to 400 °C", "rev-vdW-DF2, if a metal atom can join or leave the film with one halogen, as at a kink": "none"}}